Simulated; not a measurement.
{"title": "Electromigration barriers: the Y vacancy on Al3Y(10-10)", "crystal": {"formula": "Al3Y", "structure": "D019", "space group": "P6_3/mmc (194)", "r²SCAN conventional cell's edges in Å, and its angles": [6.299, 6.299, 4.569, 90.0, 90.0, 120.0]}, "face": "An ideal cut, bare and relaxed, with no search for a reconstruction or segregation. It has Al and Y outermost. Of this plane's 6 ideal cuts it's the lowest in r²SCAN, at the exact composition. Of the 5 densest lattice planes that were compared, this has the lowest r²SCAN surface energy, as the mean of a cut's two sides. Those cuts are all between whole layers. A face with only part of its top layer wasn't among them, and can be lower.", "method": "Plane-wave PAW DFT, in a periodic slab of 64 atoms, 8.9 Å thick, with its lowest layers held, about 15 Å of vacuum and a dipole correction, at the perfect crystal's lattice at 0 K, with no spin–orbit coupling or zero-point energy. The learned potential PET-MAD proposed the starting structures, and gives none of the values. Structures and vibrations are r²SCAN's, without spin, with 0.25 eV of Gaussian smearing and k-points about 0.25 Å⁻¹ apart. Energies are single points on an interpolated mesh that is twice as fine, extrapolated from 0.15 eV of smearing to none, each with a search for lower electronic and magnetic states at 0.28 Å⁻¹. PBEsol and RPBE take those structures, scaled to their own volumes of the crystal. The smooth cutoff's middle is 360 eV in r²SCAN and 360 eV in the others.", "lab_check": "This method missed its lab check. The main method differed from 11 measured barriers of a metal's own adatom, on faces of Al, Cu, Ir, Rh and W, by 22% on average (9 too high), and gave no value for 1 more. Our limit for passing is 20%. Vacancies, formation energies and compounds' faces are unchecked.", "our_tests": "In r²SCAN, on pure metals, larger slabs moved 47 defects' easiest barriers on average by 5% of their mean size (0.29 eV at most, and 8 by over 10%), their formation energies by 10% (0.22 eV, and 22), and 39 activation energies by 4% (0.28 eV, and 7). Denser k-points moved barriers and activation energies by under 1% on average, and δD's prefactor by up to twofold. Compounds' faces weren't tested so. A search can miss a lower form or route. ", "about": "As this defect travels it carries 1 Y atom the other way. A migration barrier is the highest saddle of the lowest route found on which the defect advances without end, over the lowest form that has the same atoms, which needn't lie on that route. How much it carries depends on its number too, so the activation energy adds its formation energy, with atoms taken from or given to the bulk. That is an effective energy at 300 °C, with the chemical potentials that the bulk's single defects set at the exact composition. δD is its number per area in equilibrium, with its vibrations' entropy, times its diffusion coefficient and an atom's volume, on a terrace with no steps or thermal expansion. Neither δD nor the activation energy is given where it forms for under 0.15 eV in this slab, since a face with so cheap a defect wouldn't stay as it was cut. Rates are from classical harmonic transition-state theory, with the forms in equilibrium with each other, and are poor for barriers under about 0.15 eV. All methods use r²SCAN's vibrations of all the free atoms, in which any mode under 0.7 THz counts as that, but for a saddle's unstable one. Diffusion is that of a walk on the listed hops. A hop with no prefactor of its own takes that of r²SCAN's limiting one, and a form with no vibrations of its own takes the entropy of r²SCAN's lowest. The walk's count of parallel paths can be threefold off. The temperatures stand for a working chip, an accelerated test and the hottest step in making its wiring, at zero pressure. The current's force isn't calculated here. Lengths are in Å, volumes in Å³, charges in e and moments in μB. Directions have three indices. Bader charges are rough, and are left out where the program found their basins unstable.", "search": {"about": "The potential tried hops of near atoms of either element into an empty site, and of two in a chain where one alone fell back. The defect had to stay within about 5 Å across, with at most three further misplaced atoms or empty sites, and no deeper than 1.6 Å. That width left out its displaced neighbours. It sought no saddle over 7 eV. r²SCAN screened the likely hops by single points, and refined the lowest routes by climbing-image elastic bands.", "on the potential": {"forms": 10, "elastic bands": 56}, "in r²SCAN": {"single points": 10, "relaxations": 4, "elastic bands": 4}}, "supercell": [[9.1376, -6.2992, 0.0], [9.1376, 6.2992, 0.0], [0.0, 0.0, 24.0]], "top layers of the clean face, in r²SCAN": {"Al": {"mean Bader charge": -0.43}, "Y": {"mean Bader charge": 1.43}}, "forms, with energies over each method's lowest": [{"form": 1, "energy, eV": {"r²SCAN": 0.0, "PBEsol": 0.0, "RPBE": 0.0}, "in r²SCAN": {"parts": [{"part": "Y vacancy", "site's depth under the top": 0.0, "neighbours": {"Al": "4 at 2.88, 2 at 2.92, 2 at 3.08"}, "neighbours in the perfect cell": {"Al": "4 at 3.02, 2 at 3.05, 2 at 3.15"}, "neighbours' mean Bader charges": {"Al": -0.28}}], "structure": {"elements, in order": "Al24Y8Al24Y7", "positions": [[12.5642, -3.1496, 6.7379], [10.2798, -1.7808, 7.5282], [10.2798, -4.5184, 7.5282], [3.4266, 1.7808, 9.1087], [12.5642, -1.7808, 9.1087], [10.2798, -3.1496, 9.899], [7.9954, 3.1496, 6.7379], [14.8486, -1.7808, 7.5282], [5.711, 1.7808, 7.5282], [7.9954, 1.7808, 9.1087], [7.9954, 4.5184, 9.1087], [5.711, 3.1496, 9.899], [12.5642, 3.1496, 6.7379], [10.2798, 4.5184, 7.5282], [10.2798, 1.7808, 7.5282], [12.5642, 1.7808, 9.1087], [3.4266, -1.7808, 9.1087], [10.2798, 3.1496, 9.899], [7.9954, -3.1496, 6.7379], [5.711, -1.7808, 7.5282], [14.8486, 1.7808, 7.5282], [7.9954, -4.5184, 9.1087], [7.9954, -1.7808, 9.1087], [5.711, -3.1496, 9.899], [3.4266, 0.0, 6.5], [1.1422, 0.0, 10.1369], [7.9954, 0.0, 6.5], [5.711, 0.0, 10.1369], [12.5642, 0.0, 6.5], [10.2798, 0.0, 10.1369], [17.1331, 0.0, 6.5], [14.8486, 0.0, 10.1369], [3.4122, 0.0632, 12.2086], [10.2798, -4.764, 12.9839], [10.2799, -1.5351, 12.9841], [12.5386, -1.5562, 14.6176], [3.4007, 1.5564, 14.6175], [1.1419, 0.0733, 15.3455], [8.0096, -0.0632, 12.2089], [5.7402, 1.3629, 12.9676], [14.8781, -1.363, 12.9677], [8.0274, 5.0488, 14.6455], [8.0274, 1.2501, 14.6459], [5.7107, 0.0001, 15.3984], [12.5501, -0.0632, 12.2088], [10.2798, 1.2968, 12.9294], [10.2797, 5.0024, 12.9293], [3.3943, -1.25, 14.6459], [12.5322, 1.2501, 14.6459], [10.2799, -0.0733, 15.3455], [17.1474, 0.0632, 12.2085], [14.8194, 1.3625, 12.9677], [5.6815, -1.3625, 12.9677], [8.0211, -1.556, 14.6176], [8.0214, -4.743, 14.6177], [14.8489, 0.0, 15.3985], [12.6263, -3.1496, 11.8736], [8.0178, 3.1495, 11.9591], [5.8506, 3.1496, 15.4557], [12.542, 3.1496, 11.9593], [10.2798, 3.1495, 15.3701], [7.9332, -3.1496, 11.8737], [5.5715, -3.1496, 15.4556]]}}}, {"form": 2, "energy, eV": {"r²SCAN": 1.17, "PBEsol": 1.15, "RPBE": 1.1}, "in r²SCAN": {"parts": [{"part": "Al vacancy", "site's depth under the top": 0.8}, {"part": "Al on Y's site", "site's depth under the top": 0.0}], "the parts' distances from each other, from an antisite's lattice site": [3.02]}}, {"form": 3, "energy, eV": {"r²SCAN": 1.2, "PBEsol": 1.13, "RPBE": 1.08}, "in r²SCAN": {"parts": [{"part": "Y vacancy", "site's depth under the top": 0.0}, {"part": "Al on Y's site", "site's depth under the top": 0.0}, {"part": "Y on Al's site", "site's depth under the top": 0.8}], "the parts' distances from each other, from an antisite's lattice site": [4.57, 3.02, 3.02], "other atoms far off any site, with that distance": [["Y", 0.75]]}}, {"form": 4, "energy, eV": {"r²SCAN": 2.09, "PBEsol": 2.03, "RPBE": 1.9}, "in r²SCAN": {"parts": [{"part": "Al vacancy", "site's depth under the top": 0.8}, {"part": "Al on Y's site", "site's depth under the top": 0.0}, {"part": "Al on Y's site", "site's depth under the top": 0.0}, {"part": "Y on Al's site", "site's depth under the top": 0.8}], "the parts' distances from each other, from an antisite's lattice site": [3.02, 3.02, 3.58, 4.57, 3.02, 3.02], "other atoms far off any site, with that distance": [["Y", 0.8]]}}], "hops, with energies likewise": [{"hop": 1, "from form": 1, "to form": 2, "moves": ["Al goes 2.68 Å, from Al's site to Y's site"], "saddle, eV": {"r²SCAN": 1.27, "PBEsol": 1.19, "RPBE": 1.16}}, {"hop": 2, "from form": 3, "to form": 2, "moves": ["Y goes 2.65 Å, from Al's site to Y's site"], "saddle, eV": {"r²SCAN": 1.66, "PBEsol": 1.53, "RPBE": 1.51}}, {"hop": 3, "from form": 3, "to form": 4, "moves": ["Al goes 3.12 Å, from Al's site to Y's site"], "saddle, eV": {"r²SCAN": 2.46, "PBEsol": 2.27, "RPBE": 2.17}, "r²SCAN Vineyard prefactor from form 1, THz": 240.0}], "directions": {"along [001]": {"the hops in one period of r²SCAN's route, each in some orientation and sense": [3, 3, 2, 1, 1, 2], "limiting hop": {"r²SCAN": 3, "PBEsol": 3, "RPBE": 3}, "migration barrier, eV": {"r²SCAN": 2.46, "PBEsol": 2.27, "RPBE": 2.17, "spread": "0.28 eV, or 12% of their mean size"}, "activation energy, with its formation, eV": {"r²SCAN": 3.17, "PBEsol": 3.11, "RPBE": 2.86, "spread": "0.31 eV, or 10% of their mean size"}, "rates": {"r²SCAN unstable mode, i THz": 3.1, "r²SCAN Vineyard prefactor from form 1, in the fixed cell, THz": 240.0, "log10 of the passages over one such saddle each way, per second, over the number of defects in the lowest form": {"100 °C": {"r²SCAN": -18.8, "PBEsol": -16.3, "RPBE": -15.0, "spread": 3.8}, "300 °C": {"r²SCAN": -7.2, "PBEsol": -5.6, "RPBE": -4.7, "spread": 2.5}, "400 °C": {"r²SCAN": -4.0, "PBEsol": -2.6, "RPBE": -1.9, "spread": 2.1}}}, "log10 of the defect's own diffusion coefficient at 300 °C, in cm²/s": {"r²SCAN": -21.9, "PBEsol": -20.3, "RPBE": -19.4}, "log10 of δD, in cm³/s": {"100 °C": {"r²SCAN": -50.2, "PBEsol": -49.4, "RPBE": -46.1, "spread": 4.1}, "300 °C": {"r²SCAN": -35.3, "PBEsol": -34.7, "RPBE": -32.6, "spread": 2.7}, "400 °C": {"r²SCAN": -31.2, "PBEsol": -30.7, "RPBE": -28.8, "spread": 2.4}}, "limiting saddle, in r²SCAN": {"moving atoms": [{"element": "Al", "off the straight line": 0.14, "neighbours": {"Al": "1 at 2.58, 1 at 2.66, 1 at 3.15, 1 at 3.19", "Y": "1 at 2.95, 1 at 3.38"}}], "structure": {"elements, in order": "Al24Y8Al24Y7", "positions": [[12.5642, -3.1496, 6.7379], [10.2798, -1.7808, 7.5282], [10.2798, -4.5184, 7.5282], [3.4266, 1.7808, 9.1087], [12.5642, -1.7808, 9.1087], [10.2798, -3.1496, 9.899], [7.9954, 3.1496, 6.7379], [14.8486, -1.7808, 7.5282], [5.711, 1.7808, 7.5282], [7.9954, 1.7808, 9.1087], [7.9954, 4.5184, 9.1087], [5.711, 3.1496, 9.899], [12.5642, 3.1496, 6.7379], [10.2798, 4.5184, 7.5282], [10.2798, 1.7808, 7.5282], [12.5642, 1.7808, 9.1087], [3.4266, -1.7808, 9.1087], [10.2798, 3.1496, 9.899], [7.9954, -3.1496, 6.7379], [5.711, -1.7808, 7.5282], [14.8486, 1.7808, 7.5282], [7.9954, -4.5184, 9.1087], [7.9954, -1.7808, 9.1087], [5.711, -3.1496, 9.899], [3.4266, 0.0, 6.5], [1.1422, 0.0, 10.1369], [7.9954, 0.0, 6.5], [5.711, 0.0, 10.1369], [12.5642, 0.0, 6.5], [10.2798, 0.0, 10.1369], [17.1331, 0.0, 6.5], [14.8486, 0.0, 10.1369], [3.4338, 0.0496, 12.2076], [10.2232, -5.0022, 12.853], [10.2964, -1.2274, 13.0759], [10.1818, -3.3556, 14.9278], [4.8371, 2.4226, 14.9451], [1.0696, 0.0293, 15.3198], [8.0457, 0.0757, 12.2052], [5.7796, 1.3514, 12.7956], [14.7925, -1.3554, 13.1623], [7.9706, 4.874, 14.6168], [7.8885, 1.7168, 14.5769], [5.8173, -0.0159, 15.3358], [12.5702, -0.0052, 12.3344], [10.2951, 1.545, 12.9251], [10.2843, 4.919, 12.9266], [3.455, -1.1897, 14.6581], [12.5593, 1.4952, 14.5713], [10.0505, 0.3725, 15.3658], [17.0807, 0.0027, 12.1885], [14.8329, 1.4625, 12.9329], [5.7352, -1.3585, 12.9206], [8.0352, -1.3417, 14.6153], [7.9705, -4.8534, 14.5359], [14.938, 0.2276, 15.3982], [12.5362, -3.125, 11.9747], [7.9685, 3.2226, 11.8718], [3.2847, 4.878, 15.4419], [12.5816, 3.2244, 11.9359], [10.3571, 3.3174, 15.4978], [8.0445, -3.0927, 11.9332], [5.6927, -3.0434, 15.4497]]}}}, "across [001]": "The search found no route that advances without end."}, "for reference, copper's vacancy on (111), calculated alike": {"migration barrier, eV": {"r²SCAN": 0.74, "PBEsol": 0.75, "RPBE": 0.63}, "activation energy, with its formation, eV": {"r²SCAN": 1.61, "PBEsol": 1.68, "RPBE": 1.35}}, "run_times": ["r²SCAN relaxation of the crystal, and its stresses in each functional, in the DFT code (8 atoms): 59 s on 16 vCPUs (AMD EPYC).", "r²SCAN relaxation of the clean face in the DFT code (16 atoms): 8 s on 16 vCPUs (AMD EPYC).", "r²SCAN relaxation, 5 runs (63 to 64 atoms): 16 to 62 s each on 16 vCPUs (AMD EPYC, Intel Xeon).", "r²SCAN single point, with a search for lower electronic states, in the DFT code, 8 runs (63 to 64 atoms): 97 to 249 s each on 16 vCPUs (AMD EPYC, Intel Xeon).", "PBEsol single point, with a search for lower electronic states, in the DFT code, 8 runs (63 to 64 atoms): 79 to 185 s each on 16 vCPUs (AMD EPYC, Intel Xeon).", "RPBE single point, with a search for lower electronic states, in the DFT code, 8 runs (63 to 64 atoms): 55 to 186 s each on 16 vCPUs (AMD EPYC, Intel Xeon).", "r²SCAN vibrations in the DFT code, 2 runs (63 to 64 atoms): 300 to 978 s each on 16 vCPUs (Intel Xeon).", "search for forms and paths on a learned potential (63 atoms): 293 s on 16 vCPUs (Intel Xeon).", "r²SCAN single points on proposed structures in the DFT code, 2 runs (63 atoms): 55 to 169 s each on 16 vCPUs (AMD EPYC, Intel Xeon).", "r²SCAN climbing-image elastic band in the DFT code, 4 runs (63 atoms): 166 to 566 s each on 16 vCPUs (AMD EPYC, Intel Xeon).", "r²SCAN vibrations, for some of the atoms, in the DFT code, 2 runs (63 atoms): 1,488 to 1,489 s each on 16 vCPUs (Intel Xeon)."]}